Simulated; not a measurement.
{"formula": "Li2CeFeH8", "space_group": "P2/m", "property": "orbital make-up of the electronic states", "method": {"name": "r²SCAN, with Löwdin's projections of the states", "program": "our DFT code", "known_error": "In our tests on 61 crystals, our DFT code and VASP agreed within 0.05 eV on a centre and 1 point on a share nine times in ten, but another choice of orbitals often changes a share by 10 to 60% of itself, and typically moves a centre by 0.1 eV, or by 0.3 for an early metal's d and 0.7 for a metal's p."}, "notes": ["Our DFT code projects the states on free atoms' orbitals, made orthogonal by Löwdin's method, and our own script averages over energy, so counts and shares are approximate.", "A shell's centre is the mean energy of the middle 80% of its filled states, over all its element's atoms, and its marks are the means around their 10% and 90% points. Its count includes its share of the bonds, so a formally empty shell has one too.", "Energies are from the Fermi level, and states are counted down to −12 eV, or −17 for Ce 5d. A shell may have gaps between its marks, so its centre is a mean and needn't be a level. Weight in a distant band can pull a mark far out, and the centre too.", "Densities of states are of both spins, and are converged to about 5%, except beside narrow peaks and in dips. Those at the Fermi level are averaged over about 0.1 eV, so beside a steep edge they take in its tail.", "The rest of the states lies in shells that aren't named, such as most elements' outer s, or in no orbital, as between the atoms. Most metals' empty p shells aren't projected on, so their neighbours' counts and shares take in part of that weight.", "The d shell of Ce is wide enough to take in part of the neighbours' states, so its weight in the filled states and at the Fermi level can be too high.", "These states are calculated without spin–orbit coupling, which would split Ce 4f.", "The remaining notes are on the crystal's structure and ground state.", "r²SCAN leaves the 4f electron of trivalent Ce at the Fermi level, which can make an insulator a metal. A partly filled 4f shell has several states in r²SCAN, and a calculation can end in one that is up to 0.1 eV per atom above the lowest.", "r²SCAN can give a metal moments that are too large, or that the real one lacks, and can choose the wrong order."], "caution": "The crystal's structure or ground state is in some doubt; see the notes after the results.", "structure": {"cell": {"a": 4.583, "b": 4.405, "c": 5.301, "beta": 104.3}, "sites": [["Li", "2m", 0.4478, 0, 0.7312], ["Ce", "1b", 0, 0.5, 0], ["Fe", "1h", 0.5, 0.5, 0.5], ["H", "2m", 0.2094, 0, 0.9547], ["H", "2n", 0.4523, 0.5, 0.7865], ["H", "4o", 0.2559, 0.2483, 0.4042]], "relaxed_in": "r²SCAN", "starting_structure": "a calculated one from the Alexandria database"}, "values": {"filled_shells": {"Ce 5d": {"electrons_per_atom": 1.9, "centre_eV": -3.61, "lower_mark_eV": -5.6, "upper_mark_eV": -1.9}, "Ce 4f": {"electrons_per_atom": 1.2, "centre_eV": -0.4, "lower_mark_eV": -2.6, "upper_mark_eV": 0.0}, "Fe 3d": {"electrons_per_atom": 6.9, "centre_eV": -2.31, "lower_mark_eV": -4.7, "upper_mark_eV": -1.0}, "H 1s": {"electrons_per_atom": 1.3, "centre_eV": -3.87, "lower_mark_eV": -6.3, "upper_mark_eV": -2.1}}, "states_at_the_fermi_level_per_eV_per_atom": 0.16, "mean_states_per_eV_per_atom_in_ranges_from_the_fermi_level": {"−1.5 to 0 eV": 0.18, "−0.3 to 0 eV": 0.28, "0 to 0.3 eV": 0.08, "0 to 1.5 eV": 0.34}, "shares_at_the_fermi_level_percent": {"Ce 4f": 85, "Fe 3d": 12, "Ce 5d": 2, "H 1s": 1, "the rest": 1}, "states_at_the_fermi_level_per_eV_per_atom_of_its_element": {"Ce 5d": 0.042, "Ce 4f": 1.64, "Fe 3d": 0.22, "H 1s": 0.002}}, "ground_state": {"method": "r²SCAN", "program": "our DFT code", "energy_above_hull_meV_per_atom": 56, "magnetic_order": "ferrimagnetic", "kind_of_order_is_decided_in_this_method": false}, "notes_on_the_results": {"notes": ["Within 1.5 eV of the Fermi level the density of states, per eV and atom and averaged over about 0.1 eV, is highest (0.99) at +0.90 eV. It stays above half of that from +0.78 to +1.03 eV. Unaveraged, it is under 0.002, as in a gap or a very light band, from about −0.82 to −0.27 eV.", "The remaining notes are on the crystal's structure and ground state.", "The ground state's bands, in r²SCAN, touch or overlap only slightly, and that functional can close a real gap."]}, "run_times": {"this_property": ["Our DFT code, r²SCAN single point with density of states (12 atoms, 448 k-points, 2,925-point k-mesh for the density of states, spin-polarised): 2.0 min on 16 vCPUs (Intel Xeon)."]}}